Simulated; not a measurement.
{"formula": "SrLaRu2O6", "space_group": "Pmn2_1", "property": "magnetic ground state among collinear orders", "method": {"name": "r²SCAN", "program": "dft", "known_error": "On oxides and halides that come out as metals without a U in our tests, it told rightly whether a magnet has a net moment or is an antiferromagnet in 25 of 44, and gave moments to 32 of 38 that have no magnetic order. Its competing phases and elements may have used any of our builds. Put on one zero, their energies agreed within 0.13 meV per atom in nine of ten, but about one magnetic run in fifty ended in another state."}, "notes": ["The moments are spins alone, and a site's is that within a sphere whose radius is about 0.4 of its atom's shortest bond. That holds only a third to three quarters of a 4d or 5d ion's spin.", "A label such as O1 counts that element's sites, in the structure's order.", "Without a U, r²SCAN can turn an insulating oxide or halide with moments into a metal.", "r²SCAN can give a metal moments that are too large, or that the real one lacks, and can choose the wrong order."], "caution": "Some of these results are doubtful; see the notes after them.", "values": {"magnetic_order": "ferromagnetic", "kind_of_order_is_decided_in_this_method": true, "net_moment_μB_per_formula_unit": 3.0, "magnetisation_T": 0.28, "site_moments_μB": {"Ru": 0.88, "O1": 0.14, "O2": 0.09, "O3": 0.1, "O4": 0.12}, "spin_polarisation_at_fermi_level_percent": -100, "whole_band_gap_of_the_insulating_spin_eV": 1.15, "list_of_orders": [{"order": "parallel spins", "energy_meV_per_magnetic_atom": 0}, {"order": "spins opposed in none of the Ru–Ru pairs at 3.92 Å, 1/5 at 3.95 Å and 3/10 at 5.58 Å", "energy_meV_per_magnetic_atom": 27}, {"order": "spins opposed in none of the Ru–Ru pairs at 3.92 Å, 2/5 at 3.95 Å and 2/5 at 5.58 Å", "energy_meV_per_magnetic_atom": 49}, {"order": "spins opposed in none of the Ru–Ru pairs at 3.92 Å, 2/5 at 3.95 Å and 3/5 at 5.58 Å", "energy_meV_per_magnetic_atom": 49}]}, "structure": {"cell": {"a": 7.869, "b": 5.615, "c": 5.569}, "sites": [["Sr", "2a", 0, 0.2103, 0], ["La", "2a", 0, 0.7078, 0.4828], ["Ru", "4b", 0.2494, 0.2493, 0.4931], ["O", "2a", 0, 0.2633, 0.5635], ["O", "2a", 0, 0.7579, 0.9091], ["O", "4b", 0.2098, 0.9571, 0.287], ["O", "4b", 0.2119, 0.4638, 0.2056]], "relaxed_in": "r²SCAN", "starting_structure": "a calculated one from the Materials Project"}, "ground_state": {"method": "r²SCAN", "program": "dft", "energy_above_hull_meV_per_atom": 16}, "notes_on_the_results": {"notes": ["By their coarse meshes of k-points, the list's energies can be several meV off.", "The polarisation is averaged over about 0.1 eV, and is negative since it favours the minority spin.", "The pairs that O bridges at over 140° are Ru–O–Ru at 3.92 Å (157°) and 3.95 Å (153 to 156°).", "This is the lowest state found from 15 collinear starts. The list's distances and energies, per Ru, are from rougher runs with fewer k-points, on the structure relaxed from parallel spins. With the two compared states relaxed and with the full k-points, the best other state of short period (spins opposed in none of the pairs at 3.92 Å, 2/5 at 3.95 Å and 3/5 at 5.58 Å) lies 36 meV per Ru higher. An order that turns over less often, as with two layers up and two down, or unevenly, as with one spin in four, lies closer to parallel spins, at +27 meV per Ru in the rougher runs, but isn't counted as the best other state. At least one more order whose period is longer than the shortest in its direction lies closer too, and isn't counted either. The list leaves out further states, from +55 up.", "It is a half-metal, with its gap in the majority spin.", "The ground state leaves out spin–orbit coupling, which is strong on Ru, and can change or remove the moments, and with them the order and any gap."]}}